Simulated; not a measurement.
{"material": "amorphous Al₆₉La₃₁ oxide", "family": "silicate glasses and oxynitrides", "design": {"base": "Al", "second": "La", "second_percent": 31, "third": null, "third_percent": 0, "fourth": null, "fourth_percent": 0, "nitrogen": 0}, "nominal_atomic_percent": {"Al": 27.6, "La": 12.4, "O": 60.0}, "method": "One cell of this glass, which learned potentials quenched from the melt and DFT then relaxed. One cell's values scatter about the glass's. Springs kept the hot anions from pairing. So fast a quench leaves more disorder than a real glass has, and the composition may really crystallise or unmix. VASP then calculated the cells in r²SCAN+rVV10 at one k-point, without spin. A cell counts as relaxed if no force is over 0.15 eV/Å. A learned potential proposes how the ions follow a strain or a field, and directions in which it slides are pinned. That can leave one cell's modulus a fifth too high. The moduli are Voigt's averages, an upper bound. Neighbours are counted within 1.32 times the cation's usual distance to its three nearest anions, and their means are over the cations. The mean bond length averages each kind of bond's median. The formation energy is from the elements' crystals and molecules, whose runs had their own cutoff and k-meshes, with no correction. The electrons' responses are plain r²SCAN's. The spectrum is of independent electrons on a finer mesh, with the empty bands raised by HSE06's shift. Tauc's line is fitted where α is 30,000 to 200,000 per cm, and no gap is given where it ends well below the cells' lowest transitions. The index is at 633 nm, from ε∞ in a finite field, with that spectrum's dispersion.", "check_against_measurements": {"summary": "Against measurements on dense films and bulk glasses of oxides and oxynitrides, this method's mean error, and its root-mean-square error in a change, were: density 1% low and 5% (45 cases); Young's modulus 18% low and 21% (29 cases); index 1% high and 3% (34 cases); dielectric constant κ 3% low and 37% (76 cases); Tauc gap 13% low and 23% (31 cases, and 1 with no value). Over amorphous materials of all sorts, they were 1% high and 2% for 50 bond lengths, and 1% high and 13% for 53 coordination numbers. No formation energy or thermal conductivity was compared.", "properties": {"density": {"bar": "met", "least_change_taken_as_resolved": "12%"}, "Young's modulus": {"bar": "missed, with an error in a change of 21% (23% among films), against a bar of 11% and 64% for predicting no change", "least_change_taken_as_resolved": "26%"}, "refractive index": {"bar": "missed, with an error in a change of 4.1% among films, against a bar of 3.5% and 19% for predicting no change", "least_change_taken_as_resolved": "7%"}, "dielectric constant κ": {"bar": "missed, with an error in a change of 37% (45% among films), against a bar of 15% and 90% for predicting no change", "least_change_taken_as_resolved": "45%"}, "Tauc gap": {"bar": "missed, with an error in a change of 23%, against a bar of 9% and 39% for predicting no change", "least_change_taken_as_resolved": "26%"}, "mean bond length": {"bar": "missed, with an error in a change of 2.7% among films, against a bar of 2% and 22% for predicting no change", "least_change_taken_as_resolved": "4%"}, "mean coordination number": {"bar": "missed, with an error in a change of 13% (15% among films), against a bar of 10% and 69% for predicting no change", "least_change_taken_as_resolved": "17%"}}}, "atoms_in_the_cell": {"Al": 28, "La": 12, "O": 60}, "density_g_per_cm3": 4.296, "youngs_modulus_gpa": 101.335, "mean_coordination": 5.175, "mean_bond_length_angstrom": 2.094, "formation_energy_ev_per_atom": -3.402, "bulk_modulus_gpa": 73.523, "shear_modulus_gpa": 39.887, "failures": [], "structure_from_the_learned_potential": {"cubic_cell_side_angstrom": 10.961, "positions_angstrom": {"Al": [[5.746, 7.626, 7.752], [0.212, 0.808, 8.29], [8.445, 9.091, 4.452], [2.058, 5.647, 7.884], [3.236, 8.078, 9.52], [8.42, 10.008, 10.495], [4.074, 9.973, 7.605], [10.78, 3.071, 2.616], [10.854, 5.36, 0.615], [9.625, 1.757, 10.71], [3.704, 1.75, 10.864], [9.284, 5.73, 3.592], [9.368, 7.644, 1.369], [1.517, 3.0, 9.429], [6.66, 1.39, 10.824], [3.084, 8.953, 4.787], [5.345, 2.951, 2.252], [9.517, 1.656, 5.441], [0.211, 10.219, 5.922], [8.244, 6.609, 6.575], [7.583, 3.775, 5.76], [4.421, 3.302, 5.075], [2.34, 3.735, 0.958], [2.602, 1.244, 6.54], [0.22, 7.044, 5.959], [0.175, 9.392, 3.266], [7.548, 9.476, 7.581], [3.816, 6.291, 5.926]], "La": [[2.564, 1.112, 3.28], [10.467, 8.086, 8.969], [1.691, 10.264, 0.1], [5.204, 3.731, 8.494], [4.609, 6.056, 0.368], [1.946, 6.042, 3.449], [8.724, 0.537, 2.554], [7.811, 4.348, 0.871], [5.989, 0.318, 5.137], [6.08, 6.386, 3.792], [9.56, 4.226, 8.364], [5.17, 9.575, 1.683]], "O": [[3.317, 8.272, 0.318], [0.9, 10.633, 2.313], [9.693, 2.479, 1.349], [9.96, 6.38, 7.141], [4.063, 4.95, 4.673], [10.69, 6.335, 4.442], [9.575, 8.822, 2.654], [8.82, 8.362, 10.85], [1.834, 6.32, 6.184], [8.248, 7.353, 4.941], [10.448, 2.038, 3.982], [5.511, 6.808, 6.248], [0.881, 4.063, 10.949], [10.368, 4.784, 2.36], [3.212, 9.768, 9.08], [1.786, 10.927, 5.557], [3.681, 0.271, 1.013], [10.383, 0.656, 6.7], [7.582, 7.692, 7.809], [9.478, 5.309, 10.472], [4.753, 7.258, 9.12], [3.699, 5.22, 7.441], [2.909, 2.502, 5.404], [10.06, 10.138, 4.532], [8.568, 10.101, 8.78], [7.599, 5.048, 7.029], [4.054, 10.168, 3.876], [0.391, 10.212, 9.038], [1.421, 8.521, 4.129], [7.164, 9.854, 3.408], [1.859, 7.068, 8.965], [7.81, 9.879, 5.947], [3.471, 8.778, 6.485], [2.697, 5.388, 1.458], [0.037, 8.655, 6.648], [5.205, 1.682, 9.939], [9.64, 0.091, 0.255], [5.646, 7.409, 1.837], [8.384, 6.443, 2.221], [4.201, 0.604, 6.903], [5.784, 9.459, 7.73], [3.871, 2.842, 1.326], [5.825, 4.623, 2.201], [8.034, 2.282, 10.138], [3.724, 7.338, 4.322], [6.95, 10.644, 0.246], [8.055, 4.649, 4.291], [1.733, 1.682, 7.985], [1.923, 1.631, 10.666], [1.546, 3.107, 2.466], [3.233, 3.563, 9.923], [0.973, 4.347, 8.287], [0.052, 7.076, 0.967], [10.616, 2.148, 9.323], [8.998, 2.967, 6.452], [4.914, 2.192, 3.752], [7.958, 1.397, 4.61], [6.26, 4.742, 10.198], [6.673, 2.054, 1.523], [5.92, 3.136, 6.039]]}}, "structure_relaxed_by_dft": {"cubic_cell_side_angstrom": 10.935, "positions_angstrom": {"Al": [[5.745, 7.606, 7.742], [0.202, 0.756, 8.294], [8.438, 9.046, 4.397], [2.07, 5.605, 7.874], [3.207, 8.051, 9.496], [8.372, 10.01, 10.455], [4.076, 9.952, 7.592], [10.753, 3.113, 2.607], [10.876, 5.403, 0.589], [9.606, 1.765, 10.691], [3.692, 1.765, 10.834], [9.247, 5.764, 3.623], [9.318, 7.638, 1.349], [1.488, 2.973, 9.404], [6.643, 1.417, 10.781], [3.074, 8.929, 4.766], [5.333, 2.95, 2.246], [9.52, 1.638, 5.438], [0.217, 10.17, 5.903], [8.223, 6.57, 6.559], [7.58, 3.72, 5.733], [4.42, 3.277, 5.078], [2.316, 3.725, 0.91], [2.591, 1.231, 6.528], [0.238, 7.016, 5.969], [0.171, 9.364, 3.258], [7.545, 9.455, 7.551], [3.826, 6.286, 5.916]], "La": [[2.548, 1.14, 3.268], [10.389, 8.012, 8.993], [1.703, 10.218, 0.127], [5.243, 3.725, 8.465], [4.586, 6.027, 0.367], [1.949, 5.958, 3.466], [8.718, 0.576, 2.564], [7.826, 4.367, 0.885], [5.971, 0.279, 5.131], [6.067, 6.372, 3.776], [9.544, 4.2, 8.345], [5.162, 9.554, 1.656]], "O": [[3.277, 8.277, 0.321], [0.876, 10.623, 2.317], [9.67, 2.51, 1.345], [9.939, 6.346, 7.137], [4.087, 4.931, 4.672], [10.7, 6.274, 4.458], [9.539, 8.77, 2.679], [8.733, 8.363, 10.825], [1.858, 6.306, 6.193], [8.28, 7.284, 4.894], [10.422, 2.061, 3.965], [5.534, 6.801, 6.222], [0.831, 4.034, 10.902], [10.349, 4.83, 2.333], [3.189, 9.741, 9.05], [1.789, 10.889, 5.536], [3.687, 0.298, 1.022], [10.369, 0.628, 6.695], [7.586, 7.67, 7.79], [9.481, 5.381, 10.413], [4.736, 7.244, 9.105], [3.721, 5.196, 7.429], [2.892, 2.506, 5.406], [10.032, 10.128, 4.52], [8.545, 10.123, 8.743], [7.578, 5.002, 7.005], [4.043, 10.142, 3.848], [0.36, 10.145, 9.084], [1.406, 8.497, 4.136], [7.14, 9.835, 3.378], [1.84, 7.013, 8.966], [7.786, 9.794, 5.898], [3.504, 8.751, 6.459], [2.607, 5.404, 1.4], [0.019, 8.622, 6.648], [5.186, 1.702, 9.895], [9.58, 0.107, 0.279], [5.613, 7.387, 1.823], [8.355, 6.433, 2.216], [4.2, 0.604, 6.877], [5.783, 9.442, 7.726], [3.858, 2.861, 1.325], [5.813, 4.622, 2.192], [8.024, 2.305, 10.097], [3.712, 7.309, 4.307], [6.896, 10.642, 0.211], [8.043, 4.616, 4.269], [1.732, 1.628, 7.991], [1.905, 1.646, 10.686], [1.547, 3.153, 2.468], [3.204, 3.567, 9.919], [0.978, 4.299, 8.238], [0.036, 7.14, 0.889], [10.597, 2.12, 9.302], [8.991, 2.935, 6.459], [4.901, 2.182, 3.744], [7.936, 1.414, 4.631], [6.264, 4.735, 10.179], [6.667, 2.066, 1.511], [5.913, 3.09, 6.044]]}}, "run_times": ["melt and quench on the learned potential PET-MAD-S 1.6 (with VASP's single points, to correct its pressure), 6 runs (100 atoms): 3,634 to 6,560 s each on 4 vCPUs (AMD EPYC, Intel Xeon).", "r²SCAN+rVV10 relaxation in VASP, 6 runs (100 atoms): 495 to 1,492 s each on 16 vCPUs (AMD EPYC).", "r²SCAN response to a field in VASP, 4 runs (100 atoms): 1,449 to 2,441 s each on 16 vCPUs (AMD EPYC).", "r²SCAN+rVV10 force constants in VASP, 4 runs (100 atoms): 906 to 1,030 s each on 16 vCPUs (AMD EPYC).", "r²SCAN+rVV10 elastic constants in VASP, 6 runs (100 atoms): 1,264 to 2,963 s each on 16 vCPUs (AMD EPYC, Intel Xeon).", "HSE06 levels in VASP, 4 runs (100 atoms): 144 to 316 s each on 16 vCPUs (AMD EPYC, Intel Xeon).", "r²SCAN optical spectrum in VASP, 4 runs (100 atoms): 714 to 884 s each on 16 vCPUs (AMD EPYC, Intel Xeon)."]}